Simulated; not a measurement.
{"formula": "Zn3P2S8", "space_group": "P-4n2", "property": "point defect", "of": {"defect": "As on S's site", "site": ["S", "8i", 0.0235, 0.7485, 0.8622]}, "method": {"name": "HSE06 supercell at one k-point, with the atoms held where r²SCAN left them after a search in PBEsol, and corrected for its size", "program": "VASP 6.6.1, with our DFT code for the band gap and the permittivities, and pydefect 0.10.1 for the correction"}, "notes": ["Only the nearest neighbours are listed, so longer bonds may be left out.", "The remaining notes are on the crystal's structure and ground state.", "The gap in r²SCAN is typically 20 to 30% too narrow, by our tests."], "caution": "Some of these results are doubtful; see the notes after them.", "structure": {"cell": {"a": 7.833, "c": 9.096}, "sites": [["Zn", "2a", 0, 0, 0], ["Zn", "4h", 0, 0.5, 0.0154], ["P", "4f", 0.2423, 0.2577, 0.25], ["S", "8i", 0.0235, 0.7485, 0.8622], ["S", "8i", 0.0312, 0.237, 0.3749]], "relaxed_in": "r²SCAN", "starting_structure": "a measured one from the Crystallography Open Database"}, "values": {"host_band_gap_eV": 3.46, "stable_charges": [1, 0, -1], "transition_levels": [{"charges": "+1/0", "above_valence_band_eV": 0.82, "below_conduction_band_eV": 2.64}, {"charges": "0/-1", "above_valence_band_eV": 1.45, "below_conduction_band_eV": 2.01}]}, "ground_state": {"method": "r²SCAN", "program": "our DFT code", "energy_above_hull_meV_per_atom": 0, "magnetic_order": "none"}, "notes_on_the_results": {"notes": ["Charges from +3 to −1 were calculated, in a supercell of 52 atoms whose images lie 11.1 Å apart. There, at one mean-value k-point, away from Γ, VASP relaxed 17 defect structures with PBEsol, and then, with r²SCAN, the best at each charge that the defect held. A relaxation stops, often at its first step in the second functional, once it is predicted to gain under 4 meV more in the first or 8 meV in the second, and that gain is counted. One that runs out of steps may have up to 50 meV left. The size correction (after Kumagai and Oba) uses a static permittivity of 8.0 to 9.2 by axis. Of two sites it is on the one that is lowest at a charge of −1, by 0.47 eV in PBEsol. Its other charges were started only there, and on another site its levels may differ.", "VASP then ran HSE06 on five of the defect's structures and on the perfect cell, with the atoms held. Those are the states that were stable in r²SCAN or might become so, and the hybrid hasn't tested any other charge. The valence-band top is the perfect cell's highest level, moved by r²SCAN's step from its k-point to the true top, and the gap of 3.5 eV is HSE06's by our DFT code.", "As the Fermi level rises through the gap, the defect's charge goes from +1 to 0, then −1. (+1/0) lies 0.82 eV above the valence-band top and 2.64 eV below the conduction-band bottom. (0/−1) lies 1.45 eV above the valence-band top and 2.01 eV below the conduction-band bottom.", "Counting from the valence-band top, the study from r²SCAN's energies, in the same gap, has (+2/+1) at 0.08 eV; (+1/0) at 0.66 eV; (0/−1) at 1.45 eV.", "At a charge of −1, it has 1 P at 2.23 Å and 2 Zn at 2.37 Å, where S had 1 P at 2.10 Å and 2 Zn at 2.34 to 2.40 Å, and lies 0.3 Å off the site. At a charge of 0, with one unpaired electron and 68% of the atoms' spin on one As, it has 1 P at 2.27 Å and 2 Zn at 2.39 to 2.45 Å, where S had 1 P at 2.10 Å and 2 Zn at 2.34 to 2.40 Å. At a charge of +1, it has 1 S at 2.38 Å, 1 P at 2.41 Å and 1 Zn at 2.47 Å, where S had 1 P at 2.10 Å and 2 Zn at 2.34 to 2.40 Å (of which 1 Zn is now 4.08 Å away), and lies 1.1 Å off the site, and one Zn atom has moved 0.9 Å away from the defect's site.", "HSE06 often makes so wide a gap too narrow, by a few tenths of an eV or, in the widest, by over 2 eV, so levels may lie further from one edge or both than is given, and one just inside the true gap may be missed."], "on_the_method": {"known_error": "Only two deep acceptors' levels were checked, which were 0.06 and 0.13 eV deeper than measured."}}, "run_times": {"this_property": ["Our DFT code, r²SCAN single point (26 atoms, 3×3×3 k-mesh): 17 s on 4 vCPUs (AMD EPYC).", "Our DFT code, HSE06 single point with band energies (26 atoms, 3×3×3 k-mesh, bands at 1 k-point): 2.6 min on 16 vCPUs (AMD EPYC).", "Our DFT code, r²SCAN single point with band energies (26 atoms, 32 k-points, bands at 4 k-points): 17 s on 4 vCPUs (AMD EPYC).", "Our DFT code, r²SCAN DFPT Γ-point phonons, permittivity and Born charges with their ground state (26 atoms, 36 k-points, further k-points of its own for the field's response): 1.7 min on 16 vCPUs (AMD EPYC).", "pydefect, finite-size charge corrections, 22 runs: 2 to 3 s each on 4 vCPUs, summing to 51 s.", "Its runs, timed or not, include those on the perfect crystal, and the semilocal search for the defect's structures."]}}